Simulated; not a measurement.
{"formula": "CuS6Br2", "space_group": "P-1", "property": "relaxed structure and formation energy", "method": {"name": "r²SCAN+rVV10", "program": "dft", "known_error": "On layered crystals in our tests, it missed measured formation enthalpies by 0.08 eV per atom and volumes by 1.9% on average. Its competing phases and elements may have used any of our builds. Put on one zero, their energies agreed within 0.13 meV per atom in nine of ten, but about one magnetic run in fifty ended in another state."}, "notes": ["A learned potential took the relaxation's first steps, and DFT finished it. No distortion of lower symmetry was looked for, except any that an order of spins or orbitals brings, so the crystal may be unstable against one.", "The hull is built from a list of measured and predicted phases of these elements, in the same method. Most of those were relaxed by a learned potential and then loosely by DFT, which in a few left the potential's cell as it was.", "In our tests the cohesive energies of 22 transition metals missed by 0.4 eV per atom on average, and a compound carries its elements' errors in proportion.", "A label such as S1 counts that element's sites, in the structure's order.", "The formation energy is relative to fcc Cu, orthorhombic S₈ and solid Br₂.", "Our list of phases has no other structure of this formula, so none was compared.", "r²SCAN binds monovalent Cu in halides too weakly against divalent Cu and the metal, by 0.3 to 0.5 eV for each Cu atom in our tests against measurement. So it makes the real CuCl, CuBr and CuI unstable, and halides with less Cu too stable.", "Its gap is called direct or indirect in the zone of the magnetic cell, which is twice as large as the crystal's primitive cell and folds its bands.", "Without a U, the gap in r²SCAN+rVV10 of a compound with moments on an open d shell can be several times too narrow.", "r²SCAN+rVV10 can choose the wrong magnetic order, or give one to a crystal that really has none."], "structure": {"cell": {"a": 4.007, "b": 7.354, "c": 7.632, "alpha": 65.2, "beta": 87.94, "gamma": 84.71}, "sites": [["Cu", "1a", 0, 0, 0], ["S", "2i", 0.0812, 0.5147, 0.7431], ["S", "2i", 0.14, 0.2434, 0.4873], ["S", "2i", 0.1319, 0.721, 0.2872], ["Br", "2i", 0.44, 0.8467, 0.8657]], "relaxed_in": "r²SCAN+rVV10", "before_relaxation": {"source": "a calculated one from the Alexandria database", "space_group": "P-1", "cell": {"a": 4.379, "b": 7.616, "c": 7.945, "alpha": 63.27, "beta": 85.71, "gamma": 84.3}, "sites": [["Cu", "1a", 0, 0, 0], ["S", "2i", 0.0584, 0.5109, 0.7338], ["S", "2i", 0.133, 0.2512, 0.4927], ["S", "2i", 0.1329, 0.7238, 0.284], ["Br", "2i", 0.3962, 0.8582, 0.8614]]}}, "values": {"formation_energy_eV_per_atom": -0.109, "energy_above_hull_meV_per_atom": 31, "cohesive_energy_eV_per_atom": 2.95, "band_gap_eV": 0.56, "gap_is_direct": false, "least_direct_gap_eV": 0.62, "density_g_per_cm3": 3.4, "volume_Å3_per_atom": 22.59, "magnetic_order": "antiferromagnetic", "kind_of_order_is_decided_in_this_method": true, "net_moment_μB_per_formula_unit": 0.0, "dimensions_of_bonding": 2, "is_polar": false, "nearest_neighbours_Å": {"S–S": 2.06, "Cu–S": 2.32, "Cu–Br": 2.43}, "neighbours": {"Cu": "2 S at 2.32 Å and 4 Br (2 at 2.43 and 2 at 2.99 Å) [CuS₂Br₄ octahedron, uneven bonds, angles 81 to 99°]", "S1": "2 S at 2.06 and 2.10 Å (100° apart)", "S2": "2 S at 2.06 and 2.10 Å (99° apart)", "S3": "2 S at 2.10 Å (104° apart) and 1 Cu at 2.32 Å", "Br": "2 Cu at 2.43 and 2.99 Å (95° apart)"}, "lowest_mixture_of_other_formulas": [{"formula": "S", "share_of_atoms": 0.667}, {"formula": "CuBr2", "space_group": "C2/m", "share_of_atoms": 0.333, "formation_energy_eV_per_atom": -0.422, "structure_is_from": "the Materials Project"}], "energy_above_that_mixture_meV_per_atom": 31}, "notes_on_the_results": {"notes": ["Through its 2 S and 4 Br, Cu shares edges with 2 Cu.", "The strongest bonds, judged by their lengths, form layers, and the shortest contact between those is S–Br at 3.39 Å."]}, "run_times": {"relaxation_and_ground_state": ["The learned potential PET-MAD, first guess at the structure, which DFT may not use (9 atoms): 16 s on 4 vCPUs (AMD EPYC).", "r²SCAN+rVV10 single point, 2 runs (9 atoms): 12 s (96 k-points, light settings) and 20 s (48 k-points, spin-polarised) on 4 vCPUs (Intel Xeon).", "r²SCAN+rVV10 single point, 17 runs (spin-polarised): from 9 s (18 atoms, 48 k-points, light settings) to 39 s (18 atoms, 120 k-points, light settings) on 16 vCPUs, summing to 5.5 min.", "r²SCAN+rVV10 relaxation, 4 runs (spin-polarised): from 14 s (9 atoms, 96 k-points, 10 steps) to 26 s (9 atoms, 200 k-points, 2 steps) on 16 vCPUs, summing to 81 s.", "r²SCAN+rVV10 single point with band energies, 2 runs (18 atoms, 100 k-points, spin-polarised): 33 s (bands at 39 k-points) and 56 s (bands at 201 k-points) on 16 vCPUs (AMD EPYC).", "Together these used 2.3 vCPU-hours."]}}